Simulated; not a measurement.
{"material": "amorphous Al₄₈Si₂₄B₁₉Zr₉ oxide", "nominal_atomic_percent": {"Al": 18.01, "B": 7.13, "O": 62.48, "Si": 9.01, "Zr": 3.38}, "how_its_cells_were_made": "The learned potential PET-MAD-S 1.6 cooled 6 melts of about 100 atoms (starting temperature 3900 to 4500 K) at 110 to 120 K/ps, with its pressure corrected to DFT's, to 45% of their starting temperature, and then to 300 K in a few ps. VASP, in r²SCAN+rVV10 without spin, then relaxed each glass's atoms and volume at 0 K. Springs kept the hot anions from pairing. So fast a quench leaves more disorder than a real glass has, and the composition may really crystallise or unmix.", "cell": "Number 4 of 6. One cell's values scatter about the glass's.", "atoms_in_the_cell": {"Al": 18, "B": 6, "O": 62, "Si": 9, "Zr": 4}, "structure": {"method": "A learned potential's quench, last relaxed in r²SCAN+rVV10 by our DFT code.", "cubic_cell_side_angstrom": 10.466, "positions_angstrom": {"Al": [[6.96, 8.92, 6.97], [8.21, 1.76, 4.63], [9.85, 9.45, 8.47], [3.05, 10.34, 6.2], [8.01, 6.79, 2.76], [10.06, 5.54, 0.77], [4.99, 2.33, 6.01], [6.84, 10.08, 9.99], [6.17, 7.53, 4.84], [0.97, 3.13, 1.48], [5.54, 0.06, 4.44], [1.29, 8.01, 4.68], [8.29, 2.81, 0.1], [0.66, 5.39, 3.23], [2.95, 7.85, 7.4], [6.78, 1.4, 1.97], [4.62, 0.07, 8.41], [3.95, 3.09, 3.18]], "B": [[5.61, 6.56, 7.71], [7.43, 4.18, 2.39], [9.47, 9.66, 5.97], [2.06, 6.0, 0.5], [0.25, 0.35, 0.32], [0.57, 1.11, 7.12]], "O": [[8.74, 0.08, 5.14], [2.58, 2.9, 0.05], [10.14, 8.78, 4.99], [2.45, 2.42, 2.52], [1.36, 5.11, 1.54], [3.31, 9.49, 7.95], [1.75, 1.2, 6.41], [8.68, 8.98, 7.03], [7.68, 3.42, 9.04], [1.1, 4.02, 6.23], [1.46, 8.71, 3.06], [0.3, 0.12, 9.48], [6.22, 5.57, 8.4], [4.52, 7.04, 4.71], [7.66, 6.4, 4.55], [0.94, 5.81, 9.92], [3.27, 5.47, 0.03], [4.83, 0.62, 10.05], [0.73, 0.76, 3.84], [5.95, 10.29, 2.69], [8.61, 8.43, 2.19], [5.03, 3.65, 9.73], [7.49, 1.09, 0.29], [9.85, 5.52, 7.91], [4.07, 8.42, 2.21], [10.23, 9.71, 1.11], [5.7, 4.69, 4.91], [2.5, 10.04, 1.04], [6.4, 7.74, 3.02], [2.06, 7.37, 0.89], [8.29, 1.11, 2.96], [6.28, 9.85, 8.3], [5.71, 3.24, 7.26], [9.65, 6.01, 2.52], [0.42, 8.06, 8.51], [9.76, 3.78, 0.55], [3.64, 2.67, 4.87], [1.84, 6.33, 7.5], [7.93, 4.33, 6.27], [8.48, 9.25, 9.77], [7.22, 5.42, 1.98], [0.45, 3.64, 3.25], [3.79, 4.83, 3.22], [7.3, 3.12, 1.54], [0.0, 2.07, 7.87], [6.35, 1.61, 4.96], [7.77, 3.82, 3.72], [9.65, 2.53, 5.35], [4.34, 6.95, 7.88], [6.36, 9.24, 5.34], [1.3, 6.31, 4.49], [6.41, 7.25, 6.78], [2.3, 8.63, 5.95], [10.4, 10.34, 6.96], [2.85, 4.03, 8.23], [6.21, 8.84, 0.57], [3.87, 10.41, 4.66], [3.47, 5.08, 5.93], [0.45, 1.49, 1.01], [4.37, 0.99, 6.97], [5.01, 2.09, 2.16], [9.3, 7.01, 0.15]], "Si": [[7.3, 4.84, 4.93], [5.63, 8.77, 2.04], [9.14, 8.51, 0.64], [6.18, 3.95, 8.58], [3.46, 4.07, 9.74], [2.31, 4.82, 6.94], [2.51, 8.6, 1.81], [4.27, 5.48, 4.6], [0.48, 6.49, 8.51]], "Zr": [[1.38, 2.41, 4.59], [9.8, 10.05, 3.29], [3.47, 1.27, 0.93], [9.64, 3.69, 7.07]]}}, "density": {"method": "The volume that VASP's r²SCAN+rVV10 gave after the learned potential's quench.", "known_error": "It was 4% from the measured density (root mean square) in 45 oxide glasses and dense films.", "g_per_cm3": 3.13}, "thermal_conductivity": {"method": "Calculated by the harmonic theory of Allen and Feldman, in r²SCAN+rVV10 without spin, by our plane-wave PAW DFT code. That relaxed the cell's atoms again at its volume, to 0.003 eV/Å, and found its force constants by perturbation theory, at 500 eV and Γ. They were interpolated to 4×4×4 wavevectors, with the long-ranged forces of the Born charges. A mode's diffusivity sums its couplings to the others by the heat flux, and we gave that sum's delta function a Gaussian's standard deviation of 1.5 meV, which is four spacings of the lower half of the modes. The modes have Bose–Einstein statistics, and the structure is frozen at every temperature. Anharmonicity, the long free paths of sound waves, any electrons' heat and a film's interfaces are left out.", "known_error": "It usually reads low, and it failed its check on films. For about 55 bulk oxide glasses at room temperature, it gave a median 0.8 of the measured value, and 0.65 to 1.1 for eight in ten. About a quarter of those were measured as diffusivities, which we multiplied by our own heat capacities. For 19 oxide and nitride films the median was 0.8 too, but that range was 0.5 to 1.6, and it predicted the changes between one laboratory's films no better than assuming none. In–Zn and In–Ga–Zn oxides read 0.45 to 0.75, and no oxide of Hf or Zr could be checked. Other temperatures are nearly unchecked, and the cold values can be much lower still, as Si₃N₄'s was at 100 K.", "at_300_k_w_per_m_k": 1.08, "along_x_y_and_z_at_300_k_w_per_m_k": [0.967, 1.21, 1.07], "by_temperature_w_per_m_k": {"100 K": 0.471, "150 K": 0.699, "200 K": 0.868, "250 K": 0.992, "300 K": 1.08, "400 K": 1.2, "500 K": 1.27, "600 K": 1.32}}, "dielectric_response": {"method": "Perturbation theory in r²SCAN+rVV10 by our DFT code, on a shifted 2×2×2 mesh, with the ions' part from the harmonic modes at Γ. One soft mode can dominate that part in a cell.", "known_error": "These weren't themselves checked against measurements. In 356 oxide cells both constants were a median 2% above those of a method in VASP, whose static constant erred by about 25% against measured oxides. That one was 1.6 to 1.8 times too high for five of nine films with much La or Zr, and only 0.4 to 0.6 of the four highest measured constants, those of Nb₂O₅, SrTa₂O₆, LaLuO₃ and a bismuth borate.", "electronic_dielectric_constant": 2.82, "static_dielectric_constant": 8.5, "mean_born_charges_e": {"Al": 2.8, "B": 2.35, "O": -1.83, "Si": 3.39, "Zr": 4.54}}, "run_times": ["r²SCAN+rVV10 relaxation, perturbation theory with a field and Allen–Feldman sums in our DFT code (99 atoms): 397 s on 16 vCPUs (AMD EPYC)."]}